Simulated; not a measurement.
{"property": "capture of carriers at a defect's level", "host": "4H-SiC", "formula": "SiC", "space_group": "P6_3mc", "defect": "Mg on a site of Si next to Si on a site of C", "symbol": "Mg_Si–Si_C", "level": "(+1/0)", "lies_on": "the hexagonal site of Si and the quasi-cubic site of C", "method": "Every value is calculated by DFT, and not measured, in our plane-wave PAW DFT code. Each is under its method's name: the screened hybrid HSE06; DD-r²SCAN, which is r²SCAN with a share of 1/ε∞ = 0.151 of unscreened exact exchange; the middle-range hybrid HISS; or plain r²SCAN, whose gap is too narrow. The cell has 160 sites, on r²SCAN's lattice, with a shifted 2×2×2 k-mesh and smooth cutoffs centred on 390 eV (HSE06, DD-r²SCAN, HISS and r²SCAN). Each charge's start came from a search of many sites, shapes and spins in r²SCAN and HSE06, on an earlier build. HSE06 relaxed those starts. To find two states that a downhill path joins, one charge's structure is then given the other charge and relaxed. Each method relaxed both states at those spins, and followed each along the line through the minima, with closed shells kept unpolarised. Lower electronic states were searched for at both minima's structures, and not at the other points. The points take a looser SCF tolerance than the default, which moved a test's energy by under 0.2 meV. Where the carrier leaves its orbital on the defect, the difference of the two curves is extended as a straight line. Levels have Kumagai and Oba's correction (Phys. Rev. B 89, 195205), and count from that method's own band edges. The ions beyond the cell are added, as a second vibration that a point charge displaces, to the relaxation energies, Huang–Rhys factors, light, barriers and cross-sections. Cross-sections follow Alkauskas, Yan and Van de Walle (Phys. Rev. B 90, 075202), on each method's anharmonic curves. All take HSE06's electron–phonon coupling with the bands within 26 meV of the edge, uncorrected for the cell's charge, and a point charge's Sommerfeld factor at HSE06's harmonic mean mass. That analysis is by our own code. There is no spin–orbit coupling, dispersion term, vibrational entropy or narrowing of the gap by vibrations.", "lab_check": {"result": "This kind missed most of the marks that were set before it was compared with measurements. Only its levels passed. The figures are HSE06's, mostly for Si, Ge and GaN, and no gate oxide or silicon nitride was checked.", "levels": "Passed in HSE06 and DD-r²SCAN, and missed in the other two. 55 of 57 were found, and missed by 0.13 eV on average (10% of the gap), and by up to 0.67. DD-r²SCAN's missed by 0.13, HISS's by 0.18 and r²SCAN's by 0.28. Differences within a host missed by 0.14 eV, which is 90% of their mean size, though those over 0.2 eV had the right sign in 93% of pairs. The only three in oxides (Ga₂O₃ and ZnO) were all about 0.4 eV too shallow (34 to 71% of their depth). HSE06's gaps of GaN and AlN are 8% too narrow, and the other hybrids' 5 to 16% too wide. Oxides' gaps may be further off.", "relaxation_energies": "Missed. 20 were too large by 0.17 eV on average (53% of the measured mean), as an offset and not a factor, and the other hybrids' were larger still. In GaN about 0.07 eV of that comes from how the measured ones are defined. Changes within a host were good to 28%, and those over 0.1 eV had the right sign in 96% of pairs. Ten phonon energies were 37% too low, largely as they leave out the ions beyond the cell.", "light": "Missed. All 16 energies were too low, by 0.45 eV on average (17%; DD-r²SCAN's missed by 12% and HISS's by 11%) and by up to 1.3 in ZnO, though changes over 0.2 eV within a host all had the right sign. Ten widths in GaN were within 11% on average, but their order was unreliable.", "cross_sections": "Missed badly. 30 of 44 got a value. The 16 that release under three times their relaxation energy were off by a median factor of 10, and by up to 10⁵. The other 14 were off by a median factor of about 6,000, and by up to 10¹⁰ or more, nearly all too low, as were all 7 at attractive centres.", "barriers": "Missed. The cross-sections' own had a value for only 11, which missed by 0.02 eV on average, or as much as their size. Of the 16 classical barriers on the curves, 8 were under 0.1 eV, and the rest were 0.12 to 2.3 eV. So a high barrier or a small cross-section here doesn't show that the real capture is slow."}, "known_error": "A random sample, of 69 levels of 25 defects, was repeated in HSE06 in a cell about twice as large, at one k-point. In gaps over 2 eV the levels moved by 0.3% of the gap on average, the relaxation energies by 1.5% of their mean and the barriers by 5% of theirs. In narrower gaps those were 1.3%, 7% and 27%, the last mostly in a few cases. Cross-sections typically moved under twofold, but at worst by over 10⁵ (in Ge). By the later, fuller set of those repeats, about one in nine distances between the minima, and one in seven Huang–Rhys factors, moved by 10% or more. Searching 26 crossings in all coordinates changed their barriers by about 20% of their mean, and lowered 5 by over 0.1 eV. In a small cell, VASP's HSE06 repeated 172 sums of the two relaxation energies to 0.3% of their mean in the wider gaps, and to 0.5% in the narrower. In one more it ended in another electronic state, and was 55% higher. A barrier that rests on an extended curve is rough. Searching 61 defects again, with three times the random moves, found a lower state at 7 of their 183 stable charges (4%).", "definitions": "Q is the mass-weighted distance along the straight line from the higher charge's minimum (x = 0) to the lower's (x = 1). A charge's relaxation energy is its energy at the other's structure above its own minimum. Its phonon energy is from the cell's curvature along Q about that minimum, and its Huang–Rhys factor counts the phonons in its relaxation. A barrier on the curves is the least classical energy at which the two states meet, with the carrier at its band's edge. Tunnelling or a crossing off the line can make a real activation energy far lower, and a repulsive centre's field adds to it. Marcus's is (released − λ)²/4λ, for the mean relaxation energy λ, where the two are within twofold. A capture is inverted if it releases more than the final charge's relaxation energy. Light's energies are vertical ones, between the level and that band's edge. They're given where they lie in the gap and both charges keep the carrier on the defect, and don't show that it glows. A width is at half height, for a Gaussian. It takes one vibration along the line for all those in the cell, and so is narrower than they would give wherever soft and stiff ones both take part. A cross-section is for direct capture by many phonons alone, into one final structure, and is the coefficient over √(3kT/m), with the density-of-states mass. It leaves out capture through excited or hydrogen-like states, other vibrations, Auger capture and light, so a real one can be far larger. The carrier is taken to be in its band, though many oxides trap holes by themselves. A host's atom between the sites, with an empty site beside it, has sometimes just swung aside by about 1 Å, with its bonds whole. A small v is a vacancy.", "notes_with_values_in_HSE06_unless_they_name_another_method": ["Some of these results are doubtful; see the notes after them."], "band_gap_eV": {"HSE06": 3.14, "DD-r²SCAN": 3.5, "HISS": 3.68, "r²SCAN": 2.61}, "level_above_valence_band_eV": {"HSE06": 0.87, "DD-r²SCAN": 0.97, "HISS": 1.04, "r²SCAN": 0.49}, "distance_between_the_minima_u½Å": {"HSE06": 3.15, "DD-r²SCAN": 3.19, "HISS": 3.68, "r²SCAN": 2.99}, "longest_move_of_an_atom_Å": {"HSE06": 0.43, "DD-r²SCAN": 0.44, "HISS": 0.51, "r²SCAN": 0.4}, "part_of_each_relaxation_energy_from_ions_beyond_the_cell_eV": 0.09, "states": [{"charge": 1, "net_spin_μB": 1, "structure_in_HSE06": "One Mg lies between the sites, with 6 C at 1.97 to 2.59 Å and 5 Si at 2.32 to 2.55 Å. Of the host's other atoms, these have drawn apart: Si–Si from 1.89 to 2.49 Å.", "relaxation_energy_eV": {"HSE06": 0.53, "DD-r²SCAN": 0.5, "HISS": 0.63, "r²SCAN": 0.38}, "phonon_energy_meV": {"HSE06": 24, "DD-r²SCAN": 23, "HISS": 25, "r²SCAN": 20}, "Huang_Rhys_factor": {"HSE06": 19.0, "DD-r²SCAN": 19.0, "HISS": 23.0, "r²SCAN": 15.0}}, {"charge": 0, "net_spin_μB": 0, "structure_in_HSE06": "One Mg lies between the sites, with 3 C at 1.99 to 2.05 Å and 3 Si at 2.41 to 2.50 Å. One Si lies 0.50 Å from a 4-fold site of C, with 3 Si at 2.24 to 2.25 Å, 1 Mg at 2.50 Å and 3 C at 2.78 to 2.86 Å. A 4-fold site of Si is empty, 1.11 Å from the Mg and 1.39 Å from the Si. Those two atoms are 2.50 Å apart.", "relaxation_energy_eV": {"HSE06": 0.74, "DD-r²SCAN": 0.76, "HISS": 0.9, "r²SCAN": 0.62}, "phonon_energy_meV": {"HSE06": 24, "DD-r²SCAN": 24, "HISS": 22, "r²SCAN": 22}, "Huang_Rhys_factor": {"HSE06": 28.0, "DD-r²SCAN": 29.0, "HISS": 37.0, "r²SCAN": 25.0}}], "electron_capture": {"reaction": "Mg_Si–Si_C(+1) + e⁻ → Mg_Si–Si_C(0)", "centre": "attractive", "energy_released_eV": {"HSE06": 2.27, "DD-r²SCAN": 2.53, "HISS": 2.64, "r²SCAN": 2.12}, "Marcus's_barrier_eV": {"HSE06": 1.04, "DD-r²SCAN": 1.42, "HISS": 1.13, "r²SCAN": 1.31}, "emitted_light_eV": {"HSE06": 1.53, "DD-r²SCAN": 1.77, "HISS": 1.73, "r²SCAN": 1.5}, "its_width_at_0_K_eV": {"HSE06": 0.38, "DD-r²SCAN": 0.39, "HISS": 0.4, "r²SCAN": 0.37}, "absorbed_light_that_frees_the_carrier_eV": {"HSE06": 2.8, "DD-r²SCAN": 3.04, "HISS": 3.27, "r²SCAN": 2.49}, "doubts_on_the_cross_section": "In HSE06 the capture releases over three times its relaxation energy, where one vibration gives far too little, and other routes usually take over. An attractive centre often captures much faster through its hydrogen-like states.", "direct_multiphonon_cross_section_at_300_K_cm²": {"HSE06": 1.1e-22, "DD-r²SCAN": 1.7e-24, "HISS": 4.3e-24, "r²SCAN": 2.8e-22}, "its_range_among_the_hybrids_in_decades": 1.8, "in_HSE06": {"coupling_eV_per_u½Å": 0.0094, "coupling_taken_at": "Mg_Si–Si_C(0)", "Sommerfeld_factor_at_300_K": 9.5, "coefficient_at_300_K_cm³_per_s": 2.1e-15, "cross_section_cm²": {"150 K": 2.4e-23, "450 K": 5.1e-22}, "its_activation_energy_near_300_K_eV": 0.08}}, "hole_capture": {"reaction": "Mg_Si–Si_C(0) + h⁺ → Mg_Si–Si_C(+1)", "centre": "neutral", "energy_released_eV": {"HSE06": 0.87, "DD-r²SCAN": 0.97, "HISS": 1.04, "r²SCAN": 0.49}, "barrier_on_the_curves_eV": {"DD-r²SCAN": "not found, as the level stops moving", "HISS": "not found, as the level stops moving", "r²SCAN": 0.02}, "Marcus's_barrier_eV": {"HSE06": 0.02, "DD-r²SCAN": 0.04, "HISS": 0.02, "r²SCAN": 0.0}, "emitted_light_eV": {"HSE06": 0.34, "DD-r²SCAN": 0.47, "HISS": 0.41, "r²SCAN": 0.11}, "its_width_at_0_K_eV": {"DD-r²SCAN": 0.28, "HISS": 0.28}, "absorbed_light_that_frees_the_carrier_eV": {"HSE06": 1.61, "DD-r²SCAN": 1.73, "HISS": 1.95, "r²SCAN": 1.11}, "doubts_on_the_cross_section": "With the coupling at Mg_Si–Si_C(0) instead, HSE06 gives 4e-16 cm². A value over 2.6e-14 cm² passes what s-wave scattering allows at 300 K, so it only shows that the capture is very fast.", "direct_multiphonon_cross_section_at_300_K_cm²": {"HSE06": 1.3e-14, "r²SCAN": 9.1e-14}, "in_HSE06": {"coupling_eV_per_u½Å": 0.053, "coupling_taken_at": "Mg_Si–Si_C(+1)", "Sommerfeld_factor_at_300_K": 1.0, "coefficient_at_300_K_cm³_per_s": 1.2e-07, "cross_section_cm²": {"150 K": 1.4e-14, "450 K": 1.4e-14}, "its_activation_energy_near_300_K_eV": 0.0}}, "agreement_between_methods": {"the_level_lies": {"in the gap's lower half": "HSE06, DD-r²SCAN, HISS and r²SCAN"}, "the_lower_barrier_on_the_curves_is": {"the hole's": "HSE06 and r²SCAN"}, "the_electron's_capture_is": {"inverted": "HSE06, DD-r²SCAN, HISS and r²SCAN"}, "the_hole's_capture_is": {"inverted": "HSE06, DD-r²SCAN, HISS and r²SCAN"}, "range_of_λ_among_the_hybrids_as_percent_of_its_mean": 20}, "atoms_in_HSE06": {"orbital_that_takes_the_carrier": "By Löwdin's projections at x = 0.5 and one k-point, which can make like atoms differ, it has 15% on Si3 (mostly p), 14% on Si5 (mostly p), 12% on Si4 (mostly p), 10% on C3 (mostly p) and 10% on C2 (mostly p), and 12% on the half of the atoms that is furthest from the defect.", "bonds_and_near_distances_that_change_most_Å_from_+1_to_0": ["C3–Si3 2.280 → 2.784", "C4–Mg1 2.325 → 2.613", "C5–Mg1 2.341 → 2.625", "Si5–Si3 2.490 → 2.246", "Si4–Si3 2.449 → 2.241", "C6–Mg1 2.585 → 2.714"], "columns": "atom | place at x = 0, in Å from the defect's middle | move to x = 1, in Å | moments at x = 0 and 1, in μB", "nearest_atoms": ["Mg1 | 0.00 0.00 0.00 | 0.00 -0.26 -0.23 | 0.01 0.00", "C1 | 0.01 -1.36 1.42 | 0.00 0.00 0.00 | -0.01 0.00", "C2 | -1.57 -0.45 -1.38 | -0.11 0.09 -0.02 | 0.06 0.00", "C3 | 1.58 -0.48 -1.37 | 0.12 0.10 -0.02 | 0.06 0.00", "Si1 | 1.66 1.42 -0.77 | -0.01 0.00 0.02 | 0.01 0.00", "Si2 | -1.65 1.43 -0.77 | 0.01 0.00 0.03 | 0.01 0.00", "C4 | -1.52 1.32 1.17 | 0.00 0.01 0.01 | 0.00 0.00", "C5 | 1.54 1.32 1.17 | 0.00 0.01 0.01 | 0.00 0.00", "Si3 | 0.04 -2.15 -1.19 | -0.02 -0.43 0.01 | 0.18 0.00", "C6 | 0.01 2.22 -1.32 | 0.00 0.01 0.01 | 0.00 0.00", "Si4 | 1.62 -3.92 -0.58 | 0.08 -0.02 0.00 | 0.14 0.00", "Si5 | -1.60 -3.92 -0.59 | -0.07 -0.01 0.01 | 0.16 0.00"]}, "curves_in_HSE06": {"columns": "x | Q in u½Å | the cell's energy in eV above its own minimum, of Mg_Si–Si_C(+1) | of Mg_Si–Si_C(0). Brackets mark a point that the curve leaves out, as one charge's electrons are changing their state there or before it, and a dash one that wasn't obtained.", "points": ["-1.31 | -4.12 | 2.672 | (4.779)", "-1.06 | -3.33 | 1.467 | 3.380", "-0.78 | -2.45 | 0.660 | 2.294", "-0.49 | -1.54 | 0.217 | 1.509", "0.00 | 0.00 | 0.000 | 0.653", "0.25 | 0.79 | 0.038 | 0.366", "0.50 | 1.57 | 0.138 | 0.163", "0.75 | 2.36 | 0.279 | 0.041", "1.00 | 3.15 | 0.446 | 0.000", "1.46 | 4.60 | 0.810 | 0.142", "1.95 | 6.14 | 1.345 | 0.600", "2.45 | 7.72 | (2.148) | 1.394", "2.99 | 9.42 | – | 2.586"]}, "host_crystal": {"primitive_cell_Å": ["3.0779 0.0000 0.0000", "-1.5390 2.6655 0.0000", "0.0000 0.0000 10.0772"], "supercell_matrix": [[0, 4, 0], [2, -1, -1], [-5, -2, 0]], "nearest_image_Å": 12.3, "means_over_directions_in_r²SCAN": {"optical_permittivity": 6.64, "static_permittivity": 10.0, "mean_longitudinal_optical_phonon_meV": 121}, "masses_of_one_band_and_valley_in_HSE06": {"electron": {"density_of_states": 0.35, "harmonic_mean": 0.34}, "hole": {"density_of_states": 1.6, "harmonic_mean": 0.68}}}, "notes_on_the_results": {"notes_with_values_in_HSE06_unless_they_name_another_method": ["In Mg_Si–Si_C(+1), Mg has left its site.", "Mg_Si–Si_C(+1) is never the lowest charge if another defect of the same atoms counts at +3 (a negative U), by at least 0.27 eV: +3 and 0 are equal at 1.07 eV from the valence band's edge, though their lowest states and its own aren't all on one kind of site.", "This Mg_Si–Si_C(0) lies 0.07 eV above the lowest that was found at that charge, which lies on the quasi-cubic site of C and the quasi-cubic site of Si. The level between the two charges' lowest states, which needs a change of site, is at 0.80 eV from the valence band's edge.", "In Mg_Si–Si_C(0), Mg has left its site.", "In DD-r²SCAN and HISS the level stops moving along the line before it reaches the valence band. An excited state, which an extended curve may follow, or other motions could still take it there, so this doesn't show that holes are captured slowly.", "In HISS the carrier moves to other atoms on the way to the valence band, and the curves follow it. Its first orbital might still reach the band.", "At the charge +1 the antisite's Si lies about midway between the sites of Si and C."]}, "run_times": ["HSE06 relaxation and search for lower electronic states in our DFT code, 4 runs (160 atoms): 21 to 34 s each on one H100.", "HSE06 in our DFT code: both charges' relaxations, the points of both curves, and the searches for lower electronic states (160 atoms): 166 s on one H100.", "HSE06 relaxation of the perfect supercell, and band edges in the primitive cell, in our DFT code (160 atoms): 12 s on one H200.", "HSE06 electron–phonon couplings with the band edges in our DFT code (160 atoms): 93 s on one H100.", "DD-r²SCAN in our DFT code: both charges' relaxations, the points of both curves, and the searches for lower electronic states (160 atoms): 205 s on one H100.", "DD-r²SCAN relaxation of the perfect supercell, and band edges in the primitive cell, in our DFT code (160 atoms): 15 s on one H100.", "HISS in our DFT code: both charges' relaxations, the points of both curves, and the searches for lower electronic states (160 atoms): 225 s on one H100.", "HISS relaxation of the perfect supercell, and band edges in the primitive cell, in our DFT code (160 atoms): 33 s on one H200.", "r²SCAN in our DFT code: both charges' relaxations, the points of both curves, and the searches for lower electronic states (160 atoms): 769 s on 32 vCPUs (Intel Xeon 6975P-C).", "r²SCAN relaxation of the perfect supercell, and band edges in the primitive cell, in our DFT code (160 atoms): 17 s on 32 vCPUs (AMD EPYC)."]}